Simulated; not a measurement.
{"formula": "CrO2", "space_group": "P4_2/mnm", "property": "the elastic constants, and the bulk, shear and Young's moduli, in HSE06+D3", "method": {"name": "small strains in HSE06, starting from the crystal as relaxed in HSE06+D3", "program": "dft", "run_in": "HSE06+D3", "in_general": "The crystal is relaxed in HSE06, with D3 dispersion if its ground state is in HSE06+D3 or has layers, chains or molecules, and strained slightly along each independent direction, in its magnetic order. Each cell's atoms are relaxed on a coarse k-mesh, and r²SCAN's change of stress on a fine one corrects for that, except in magnetic, correlated or nearly gapless insulators. The moduli are Hill's means at 0 K. The DFT code relaxes the crystal and each strained cell's atoms, and gives the stresses. Our own scripts combine them and fit the constants."}, "caution": "Some of these results are doubtful; see the notes after them.", "structure": {"cell": {"a": 4.348, "c": 2.909}, "sites": [["Cr", "2a", 0, 0, 0], ["O", "4f", 0.2996, 0.2996, 0]], "relaxed_in": "HSE06+D3", "starting_structure": "a measured one from the Crystallography Open Database"}, "values": {"bulk_modulus_in_HSE06+D3_in_GPa": 279, "shear_modulus_in_HSE06+D3_in_GPa": 140, "Young's_modulus_in_HSE06+D3_in_GPa": 360}, "notes_on_the_results": {"notes": ["The DFT code strained the relaxed crystal in HSE06+D3. Its largest moment is 1.80 μB. Its stresses are corrected for a coarse k-mesh by runs of r²SCAN+rVV10. r²SCAN has next to no gap there, so that correction is rough.", "Elastic constants in GPa (atoms relaxed under strains of about 2%, x along a and y in the plane of a and b): C₁₁ = 370, C₁₂ = 251, C₁₃ = 193, C₃₃ = 504, C₄₄ = 149, C₆₆ = 284.", "A polycrystal, by Hill's mean: bulk modulus 279 GPa, shear modulus 140 GPa, Young's modulus 360 GPa, Poisson's ratio 0.29.", "With 490 k-points on the coarse mesh in place of 250, the bulk and shear moduli are 279 and 139 GPa, and single strains' stiffnesses move by up to 1%.", "Held at the hybrid's lattice and not its own, and with its atoms relaxed, r²SCAN+rVV10 gives a bulk modulus of 286 GPa and a shear modulus of 115 GPa."], "on_the_method": {"caveats": ["The DFT code strained the relaxed crystal in HSE06+D3. Its largest moment is 1.80 μB. Its stresses are corrected for a coarse k-mesh by runs of r²SCAN+rVV10.", "r²SCAN has next to no gap there, so that correction is rough.", "With 490 k-points on the coarse mesh in place of 250, the bulk and shear moduli are 279 and 139 GPa, and single strains' stiffnesses move by up to 1%."]}}, "run_times": {"this_calculation": ["r²SCAN+rVV10 relaxation in a fixed cell for the elastic constants, 5 runs (6 atoms, 5,888 k-points, spin-polarised): from 91 s (4 steps) to 5.5 min (5 steps) on 16 vCPUs, summing to 13 min.", "HSE06+D3 relaxation in a fixed cell for the elastic constants, 5 runs (6 atoms, 250 k-points, spin-polarised): from 51 s (3 steps) to 2.9 min (5 steps) on 16 vCPUs, summing to 11 min.", "r²SCAN+rVV10 single point for the elastic constants, 9 runs (6 atoms, spin-polarised): from 8 s (250 k-points) to 26 s (490 k-points) on 4 vCPUs, summing to 2.3 min.", "r²SCAN+rVV10 single point for the elastic constants, 5 runs (6 atoms, 5,888 k-points, spin-polarised): 21 to 84 s each on 16 vCPUs, summing to 4.2 min.", "HSE06+D3 single point for the elastic constants, 4 runs (6 atoms, 490 k-points, spin-polarised): 1.8 to 2.2 min each on 16 vCPUs, summing to 8.1 min.", "Together these used 10 vCPU-hours."]}}